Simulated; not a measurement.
{"formula": "ZrTaAg", "space_group": "P4/nmm", "property": "Bader charges", "method": {"name": "r²SCAN, with Bader's analysis of the density", "program": "our DFT code", "known_error": "In our tests on over 100 crystals, our DFT code's and VASP's mean charges of an element differed by 0.01 e in the median, and by about 0.3 e at most, in perchlorates, where our DFT code's match a calculation with all the electrons."}, "notes": ["A Bader charge is not an oxidation state: in a salt it's usually smaller, and in an alloy it also counts how the atoms share the space.", "Our own script averages the atoms' charges, and gives any maximum of the density on a bond between two like atoms of a non-metal or metalloid to those atoms.", "Electrons between the atoms, as in an electride, count as an atom's unless the density has a maximum there.", "The values leave out spin–orbit coupling."], "values": {"mean_charges_e": {"Zr": 1.14, "Ta": -0.44, "Ag": -0.7}, "mean_basin_volumes_Å3": {"Zr": 16.0, "Ta": 21.1, "Ag": 20.5}}, "structure": {"origin_choice": 2, "cell": {"a": 3.422, "c": 9.835}, "sites": [["Zr", "2c", 0.25, 0.25, 0.2463], ["Ta", "2c", 0.25, 0.25, 0.5757], ["Ag", "2c", 0.25, 0.25, 0.9241]], "relaxed_in": "r²SCAN", "starting_structure": "a calculated one from the Alexandria database"}, "ground_state": {"method": "r²SCAN", "program": "our DFT code", "energy_above_hull_meV_per_atom": 39, "magnetic_order": "none"}, "run_times": {"this_property": ["Our DFT code, r²SCAN single point with Bader charges (6 atoms, 768 k-points): 23 s on 4 vCPUs (AMD EPYC)."]}}